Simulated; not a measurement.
{"material": "amorphous Si₀.₉Dy₀.₁O₁.₉₅ on monolayer WS₂", "family": "amorphous insulators on monolayer channels", "design": {"channel": "WS2", "host": "Si", "guest": "Dy", "share": 0.1, "nitrogen": 0}, "what": "band alignment of amorphous Si₀.₉Dy₀.₁O₁.₉₅ and monolayer WS₂, as the mean of 16 stacks", "method": "A stack is periodic, with one perfect trigonal prismatic sheet of 12 formula units between the two faces of a film of the insulator. The film was melted and quenched alone by the learned potential PET-MAD, with every mass set to 25 u, and four hydrogens on each face, which extra anions balance (two H₂O in an oxide). Restraints kept it within 21 Å, the anions apart, and each hydrogen on an anion near its face. That potential, with D3's dispersion, laid the sheet on the film and set the stack's height. Then r²SCAN+rVV10 relaxed its atoms for up to about eight steps at Γ, and r²SCAN at one other k-point lined up the sheet and the film's middle by the potentials at their atoms. The insulator's edges are medians over 6 cells of the glass alone, which PET-MAD quenched and r²SCAN relaxed. They are from PBE0 with 1/ε∞ of exact exchange, in one snapshot of PET-MAD's zero-point and 300 K vibrations. The sheet is cut from the 2H crystal, as r²SCAN+rVV10 relaxes that. Its edges are the free sheet's in HSE06, each moved as spin–orbit coupling moves r²SCAN's. The code is our DFT code, but for the crystal, the spin–orbit shifts and the glass's ε∞, which are VASP's. The optical permittivity is from r²SCAN in VASP.", "check_against_measurements": {"summary": "This method failed its check, against 20 barriers for holes by photoemission on MoS₂ and WS₂ of one or more layers. A change of insulator was 1.31 eV off (root mean square), where 0.5 was allowed and predicting no change gives 1.28. The values were 1.0 eV off, and the worst, one each of TiO₂ and ZnO, 2.5 eV. Three changes of channel on silica were 0.95 eV off, against 0.57. Six conduction edges by internal photoemission were from 0.4 eV too low to 1.4 eV too high. These figures are from before hydrogen was tethered to the anions in the melt. The channel's gap, which the barrier for electrons subtracts, is unchecked, as are the density, the permittivity and the bonds.", "properties": {}}, "known_limit": "Where our DFT code holds a lanthanide's 4f shell in the core, it uses pslibrary's PAW files with an added f projector. That projector was set by agreement with VASP, so a repeat in VASP isn't wholly independent.", "caveats": ["The barriers rest on the dipoles of the film's faces, which the potential and the assumed amount of hydrogen set, and the standard errors leave that out. The potential feels no long-range field, and nothing keeps a film unpolarised. So a stack's barriers are for the film's middle, between faces whose own can differ by 2 eV. An insulator that is grown on a sheet may meet it quite differently, and its screening of the sheet's gap isn't included.", "A stack has a gap if r²SCAN gives it over 0.3 eV at its one k-point. The others are averaged in, and the mean is unsound if they are the majority.", "The learned potential treated Dy as Y. DFT has Dy with its 4f shell in the core, so the edges leave out any 4f levels.", "By our own rule, a cell is partly crystallised if its cations' strongest Bragg peak is over half a perfect crystal's. Glassy ones have 0.15 to 0.4 of it, and some lie between.", "The hybrid's gaps of these glasses can miss those of real films by about 2 eV either way. Silica's is 9.9 eV against a measured 8.9 (Afanas'ev and Stesmans, 2000).", "The quick quench leaves defects in some films, such as molecules of water, or silicon with under four anions."], "against_photoemission": "This very pair wasn't compared. In the check's SiO₂ on monolayer WS₂, the barrier for holes is 0.97 eV above one group's measured value. In the check's SiO₂ on multilayer WS₂, the insulator's conduction edge over the channel's valence edge is 0.59 eV above one group's measured value, and the barrier for holes is 0.85 eV above one group's measured value. This design may miss by another amount.", "percent_of_stacks_with_a_gap": 100.0, "channel_gap_ev": 2.09, "values": {"electron_barrier_ev": 2.61, "hole_barrier_ev": 4.168, "insulator_gap_ev": 8.868, "density_g_cm3": 2.776, "optical_permittivity": 2.263}, "standard_errors_of_sampling": {"electron_barrier_ev": 0.216, "hole_barrier_ev": 0.228, "insulator_gap_ev": 0.103, "density_g_cm3": 0.043, "optical_permittivity": 0.029}, "standard_deviation_between_stacks_ev": 0.833, "with_the_glass_edges_from": {"r2scan": {"electron_barrier_ev": 1.569, "hole_barrier_ev": 1.729}, "hse06": {"electron_barrier_ev": 1.834, "hole_barrier_ev": 2.568}, "dielectric_dependent_pbe0_at_rest": {"electron_barrier_ev": 2.732, "hole_barrier_ev": 4.291}}, "partly_crystallised_but_counted_with_the_rest": {"stacks": "0 of 16", "cells_of_the_glass": "0 of 6"}, "estimate_for_four_sheets": {"how": "No such stack was calculated. Four free sheets' edges are placed by the potentials at their outermost sheet's atoms, in the monolayer's line-up. They are from a 6×6 k-mesh, which can widen the gap by about 0.1 eV.", "electron_barrier_ev": 2.645, "hole_barrier_ev": 4.549, "channel_gap_ev": 1.674}, "definitions": "The barrier for holes is the channel's valence edge less the insulator's, and that for electrons is the insulator's conduction edge less the channel's. By our own rule, the glass's valence edge passes over one filled level for every 20 anions, which in oxides usually puts it 0.2 to 0.7 eV under the highest, and with nitrogen can put it further. Its conduction edge passes over up to as many empty levels that are spread over fewer than ten atoms.", "run_times": ["r²SCAN and HSE06 on the channel in our DFT code, 2 runs (3 to 12 atoms): 22 to 28 s each on 16 vCPUs (AMD EPYC, Intel Xeon).", "melt, quench and vibrations of the glass with PET-MAD, 6 runs (115 atoms): 2,038 to 2,723 s each on 4 vCPUs (AMD EPYC).", "r²SCAN relaxation of the glass in our DFT code, 6 runs (115 atoms): 139 to 423 s each on 16 vCPUs (AMD EPYC, Intel Xeon).", "levels of the glass in our DFT code, once with HSE06 and twice with dielectric-dependent PBE0, 6 runs (115 atoms): 228 to 382 s each on 16 vCPUs (AMD EPYC, Intel Xeon).", "melt and quench of the film with PET-MAD, 16 runs (136 atoms): 993 to 2,637 s each on 4 vCPUs (AMD EPYC, Intel Xeon).", "relaxation of the sheet on the film with PET-MAD and D3, 16 runs (172 atoms): 380 to 764 s each on 4 vCPUs (AMD EPYC, Intel Xeon).", "r²SCAN+rVV10 relaxation of the stack in our DFT code, 16 runs (172 atoms): 60 to 128 s each on 16 vCPUs (AMD EPYC, Intel Xeon)."]}